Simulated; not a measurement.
{"series": "Capture at the (0/-1) level of C_O in Hf₀.₅Zr₀.₅O₂ in hafnia's polar orthorhombic form, with Hf and Zr in alternate (001) planes, alone and with a neighbouring defect", "what_changes": "the neighbour", "about": "These values are gathered from the members' own records, and the series may have further members that aren't given here. A pair of members is compared in the methods that have both. The methods disagree on it if two put it in opposite orders, each by more than any stated margin, and it's otherwise too close to tell if one is within that margin. Signs are counted likewise. A percentage is null where the mean size is within the margin. Agreement between methods doesn't show that they're right.", "quantities": [{"quantity": "the level above the valence band, in eV", "methods_and_checks": ["DFT, in supercells of 120 to 224 sites, with the screened hybrid HSE06, r²SCAN with 1/ε∞ of exact exchange (DD-r²SCAN), the middle-range hybrid HISS and plain r²SCAN. Each has its own band edges and its own curves, along the line between the two charges' minima. A small v is a vacancy. HSE06's levels passed their lab check, missing 55 measured ones, mostly in Si, Ge and GaN, by 0.13 eV on average (10% of the gap), while HISS's and r²SCAN's failed it. HSE06's differences within a host missed by 0.14 eV, nearly their own mean size, its only three in oxides were about 0.4 eV too shallow, and no gate oxide or silicon nitride was checked."], "members": [{"member": "C_O", "note": "0 is never the stable charge. -1 is never the stable charge. Its own record has further notes.", "HSE06": 3.19, "DD-r²SCAN": 3.34, "HISS": 3.7, "r²SCAN": 2.16}, {"member": "C_O–v_O", "note": "It lies on site 1 of O's 4 kinds (1 Hf and 2 Zr at a mean 2.11 Å in the crystal) and site 4 of O's 4 kinds (2 Hf and 2 Zr at a mean 2.19 Å in the crystal). -1 is never the stable charge. Its own record has further notes.", "HSE06": 4.39, "DD-r²SCAN": 4.71, "HISS": 5.03, "r²SCAN": 3.54}, {"member": "C_O–C_O", "note": "It lies on site 3 of O's 4 kinds (2 Hf and 2 Zr at a mean 2.19 Å in the crystal) and site 4 of O's 4 kinds (2 Hf and 2 Zr at a mean 2.19 Å in the crystal). -1 is never the stable charge.", "HSE06": 4.14, "DD-r²SCAN": 4.5, "HISS": 4.8, "r²SCAN": 3.32}, {"member": "C_O–F_O", "note": "It lies on site 1 of O's 4 kinds (1 Hf and 2 Zr at a mean 2.11 Å in the crystal) and site 4 of O's 4 kinds (2 Hf and 2 Zr at a mean 2.19 Å in the crystal). 0 is never the stable charge. Its own record has further notes.", "HSE06": 2.81, "DD-r²SCAN": 3.26, "HISS": 3.52, "r²SCAN": 2.1}, {"member": "C_O–Mg_Hf", "note": "It lies on site 2 of O's 4 kinds (2 Hf and 1 Zr at a mean 2.11 Å in the crystal). 0 is never the stable charge.", "HSE06": 3.61, "DD-r²SCAN": 4.04, "HISS": 4.31, "r²SCAN": 2.83}, {"member": "C_O–Si_Hf", "note": "It lies on site 4 of O's 4 kinds (2 Hf and 2 Zr at a mean 2.19 Å in the crystal). 0 is never the stable charge. -1 is never the stable charge. Its own record has further notes.", "HSE06": 3.52, "DD-r²SCAN": 3.73, "HISS": 4.06, "r²SCAN": 2.64}, {"member": "C_O–Sc_Hf", "note": "It lies on site 2 of O's 4 kinds (2 Hf and 1 Zr at a mean 2.11 Å in the crystal). 0 is never the stable charge.", "HSE06": 3.21, "DD-r²SCAN": 3.65, "HISS": 3.88, "r²SCAN": 2.47}, {"member": "C_O–La_Hf", "note": "0 is never the stable charge.", "HSE06": 3.22, "DD-r²SCAN": 3.64, "HISS": 3.89, "r²SCAN": 2.45}, {"member": "C_O–La_Zr", "HSE06": 3.26, "DD-r²SCAN": 3.7, "HISS": 3.93, "r²SCAN": 2.5}, {"member": "C_O–Ta_Hf", "note": "It lies on site 4 of O's 4 kinds (2 Hf and 2 Zr at a mean 2.19 Å in the crystal). 0 is never the stable charge. Its own record has further notes.", "HSE06": 2.63, "DD-r²SCAN": 3.07, "HISS": 3.3, "r²SCAN": 1.94}], "agreement": {"margin": 0.03, "all methods": {"on_each_member's_sign": {"agree": 10, "disagree": 0}, "on_each_pair's_order": {"agree": 40, "disagree": 0, "too_close_to_tell": 5}}, "DD-r²SCAN against HSE06": {"on_each_member's_sign": {"agree": 10, "disagree": 0}, "on_each_pair's_order": {"agree": 41, "disagree": 0, "too_close_to_tell": 4}, "mean_difference": 0.366, "mean_absolute_difference_as_percent_of_the_mean_size": 10.8, "mean_absolute_difference_in_changes_between_members_as_percent_of_their_mean_size": 18.3}, "HISS against HSE06": {"on_each_member's_sign": {"agree": 10, "disagree": 0}, "on_each_pair's_order": {"agree": 42, "disagree": 0, "too_close_to_tell": 3}, "mean_difference": 0.644, "mean_absolute_difference_as_percent_of_the_mean_size": 19.0, "mean_absolute_difference_in_changes_between_members_as_percent_of_their_mean_size": 11.0}, "r²SCAN against HSE06": {"on_each_member's_sign": {"agree": 10, "disagree": 0}, "on_each_pair's_order": {"agree": 41, "disagree": 0, "too_close_to_tell": 4}, "mean_difference": -0.803, "mean_absolute_difference_as_percent_of_the_mean_size": 23.6, "mean_absolute_difference_in_changes_between_members_as_percent_of_their_mean_size": 17.7}}}, {"quantity": "the mean of the two charges' relaxation energies, in eV", "methods_and_checks": ["DFT, in supercells of 120 to 224 sites, with the screened hybrid HSE06, r²SCAN with 1/ε∞ of exact exchange (DD-r²SCAN), the middle-range hybrid HISS and plain r²SCAN. Each has its own band edges and its own curves, along the line between the two charges' minima. A small v is a vacancy. These missed their lab check: 20 in HSE06, mostly in GaN, were too large by 0.17 eV on average (53% of their mean), as an offset and not a factor, though changes within a host were good to 28%."], "members": [{"member": "C_O", "note": "0 is never the stable charge. -1 is never the stable charge. Its own record has further notes. HSE06's, DD-r²SCAN's, HISS's and r²SCAN's rest on an extended curve.", "HSE06": 2.26, "DD-r²SCAN": 2.36, "HISS": 2.44, "r²SCAN": 2.11}, {"member": "C_O–v_O", "note": "It lies on site 1 of O's 4 kinds (1 Hf and 2 Zr at a mean 2.11 Å in the crystal) and site 4 of O's 4 kinds (2 Hf and 2 Zr at a mean 2.19 Å in the crystal). -1 is never the stable charge. Its own record has further notes.", "HSE06": 1.01, "HISS": 1.1, "r²SCAN": 0.94}, {"member": "C_O–C_O", "note": "It lies on site 3 of O's 4 kinds (2 Hf and 2 Zr at a mean 2.19 Å in the crystal) and site 4 of O's 4 kinds (2 Hf and 2 Zr at a mean 2.19 Å in the crystal). -1 is never the stable charge.", "HSE06": 0.97, "DD-r²SCAN": 1.01, "HISS": 1.07, "r²SCAN": 0.9}, {"member": "C_O–F_O", "note": "It lies on site 1 of O's 4 kinds (1 Hf and 2 Zr at a mean 2.11 Å in the crystal) and site 4 of O's 4 kinds (2 Hf and 2 Zr at a mean 2.19 Å in the crystal). 0 is never the stable charge. Its own record has further notes.", "HISS": 1.1, "r²SCAN": 0.95}, {"member": "C_O–Mg_Hf", "note": "It lies on site 2 of O's 4 kinds (2 Hf and 1 Zr at a mean 2.11 Å in the crystal). 0 is never the stable charge.", "HSE06": 1.11, "HISS": 1.17, "r²SCAN": 1.03}, {"member": "C_O–Si_Hf", "note": "It lies on site 4 of O's 4 kinds (2 Hf and 2 Zr at a mean 2.19 Å in the crystal). 0 is never the stable charge. -1 is never the stable charge. Its own record has further notes. HSE06's, DD-r²SCAN's, HISS's and r²SCAN's rest on an extended curve.", "DD-r²SCAN": 2.43, "r²SCAN": 2.25}, {"member": "C_O–Sc_Hf", "note": "It lies on site 2 of O's 4 kinds (2 Hf and 1 Zr at a mean 2.11 Å in the crystal). 0 is never the stable charge.", "r²SCAN": 1.07}, {"member": "C_O–La_Hf", "note": "0 is never the stable charge.", "HSE06": 1.09, "DD-r²SCAN": 1.12, "r²SCAN": 1.01}, {"member": "C_O–La_Zr", "HSE06": 1.12, "r²SCAN": 1.04}, {"member": "C_O–Ta_Hf", "note": "It lies on site 4 of O's 4 kinds (2 Hf and 2 Zr at a mean 2.19 Å in the crystal). 0 is never the stable charge. Its own record has further notes.", "HSE06": 1.08, "DD-r²SCAN": 1.12, "r²SCAN": 1.0}]}, {"quantity": "the classical barrier to capturing an electron, in eV, where the level is in the gap and the curves give one under 2.5", "methods_and_checks": ["DFT, in supercells of 120 to 224 sites, with the screened hybrid HSE06, r²SCAN with 1/ε∞ of exact exchange (DD-r²SCAN), the middle-range hybrid HISS and plain r²SCAN. Each has its own band edges and its own curves, along the line between the two charges' minima. A small v is a vacancy. These missed their lab check: half of 16 in HSE06 were 0.12 to 2.3 eV where the measured activation energy is under 0.09, so a high one doesn't show that the real capture is slow."], "members": [{"member": "C_O", "note": "0 is never the stable charge. -1 is never the stable charge. Its own record has further notes. HSE06's, DD-r²SCAN's, HISS's and r²SCAN's rest on an extended curve.", "HSE06": 0.08, "DD-r²SCAN": 0.02, "HISS": 0.08}, {"member": "C_O–v_O", "note": "It lies on site 1 of O's 4 kinds (1 Hf and 2 Zr at a mean 2.11 Å in the crystal) and site 4 of O's 4 kinds (2 Hf and 2 Zr at a mean 2.19 Å in the crystal). -1 is never the stable charge. Its own record has further notes. HSE06's rests on an extended curve.", "HSE06": 0.01, "DD-r²SCAN": 0.09, "HISS": 0.03, "r²SCAN": 0.0}, {"member": "C_O–C_O", "note": "It lies on site 3 of O's 4 kinds (2 Hf and 2 Zr at a mean 2.19 Å in the crystal) and site 4 of O's 4 kinds (2 Hf and 2 Zr at a mean 2.19 Å in the crystal). -1 is never the stable charge. r²SCAN's rests on an extended curve.", "HSE06": 0.09, "r²SCAN": 0.02}, {"member": "C_O–F_O", "note": "It lies on site 1 of O's 4 kinds (1 Hf and 2 Zr at a mean 2.11 Å in the crystal) and site 4 of O's 4 kinds (2 Hf and 2 Zr at a mean 2.19 Å in the crystal). 0 is never the stable charge. Its own record has further notes."}, {"member": "C_O–Mg_Hf", "note": "It lies on site 2 of O's 4 kinds (2 Hf and 1 Zr at a mean 2.11 Å in the crystal). 0 is never the stable charge."}, {"member": "C_O–Si_Hf", "note": "It lies on site 4 of O's 4 kinds (2 Hf and 2 Zr at a mean 2.19 Å in the crystal). 0 is never the stable charge. -1 is never the stable charge. Its own record has further notes. HSE06's, DD-r²SCAN's, HISS's and r²SCAN's rest on an extended curve.", "HSE06": 0.08, "DD-r²SCAN": 0.01, "HISS": 0.08, "r²SCAN": 0.09}, {"member": "C_O–Sc_Hf", "note": "It lies on site 2 of O's 4 kinds (2 Hf and 1 Zr at a mean 2.11 Å in the crystal). 0 is never the stable charge."}, {"member": "C_O–La_Hf", "note": "0 is never the stable charge."}, {"member": "C_O–La_Zr"}, {"member": "C_O–Ta_Hf", "note": "It lies on site 4 of O's 4 kinds (2 Hf and 2 Zr at a mean 2.19 Å in the crystal). 0 is never the stable charge. Its own record has further notes."}]}, {"quantity": "the classical barrier to capturing a hole, in eV, where the level is in the gap and the curves give one under 2.5", "methods_and_checks": ["DFT, in supercells of 120 to 224 sites, with the screened hybrid HSE06, r²SCAN with 1/ε∞ of exact exchange (DD-r²SCAN), the middle-range hybrid HISS and plain r²SCAN. Each has its own band edges and its own curves, along the line between the two charges' minima. A small v is a vacancy. These missed their lab check: half of 16 in HSE06 were 0.12 to 2.3 eV where the measured activation energy is under 0.09, so a high one doesn't show that the real capture is slow."], "members": [{"member": "C_O", "note": "0 is never the stable charge. -1 is never the stable charge. Its own record has further notes. HSE06's is not found, as the level stops moving."}, {"member": "C_O–v_O", "note": "It lies on site 1 of O's 4 kinds (1 Hf and 2 Zr at a mean 2.11 Å in the crystal) and site 4 of O's 4 kinds (2 Hf and 2 Zr at a mean 2.19 Å in the crystal). -1 is never the stable charge. Its own record has further notes. HSE06's is over 2.5."}, {"member": "C_O–C_O", "note": "It lies on site 3 of O's 4 kinds (2 Hf and 2 Zr at a mean 2.19 Å in the crystal) and site 4 of O's 4 kinds (2 Hf and 2 Zr at a mean 2.19 Å in the crystal). -1 is never the stable charge. HSE06's is over 2.5."}, {"member": "C_O–F_O", "note": "It lies on site 1 of O's 4 kinds (1 Hf and 2 Zr at a mean 2.11 Å in the crystal) and site 4 of O's 4 kinds (2 Hf and 2 Zr at a mean 2.19 Å in the crystal). 0 is never the stable charge. Its own record has further notes. HSE06's, DD-r²SCAN's, HISS's and r²SCAN's rest on an extended curve."}, {"member": "C_O–Mg_Hf", "note": "It lies on site 2 of O's 4 kinds (2 Hf and 1 Zr at a mean 2.11 Å in the crystal). 0 is never the stable charge."}, {"member": "C_O–Si_Hf", "note": "It lies on site 4 of O's 4 kinds (2 Hf and 2 Zr at a mean 2.19 Å in the crystal). 0 is never the stable charge. -1 is never the stable charge. Its own record has further notes."}, {"member": "C_O–Sc_Hf", "note": "It lies on site 2 of O's 4 kinds (2 Hf and 1 Zr at a mean 2.11 Å in the crystal). 0 is never the stable charge."}, {"member": "C_O–La_Hf", "note": "0 is never the stable charge."}, {"member": "C_O–La_Zr"}, {"member": "C_O–Ta_Hf", "note": "It lies on site 4 of O's 4 kinds (2 Hf and 2 Zr at a mean 2.19 Å in the crystal). 0 is never the stable charge. Its own record has further notes. HSE06's, DD-r²SCAN's, HISS's and r²SCAN's rest on an extended curve."}]}]}